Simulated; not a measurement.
{"formula": "BiSbTe2S", "space_group": "R3m", "property": "effective masses", "method": {"name": "r²SCAN+rVV10 without spin–orbit coupling or phonons, as the bare bands' conductivity masses, averaged over each edge's carriers at 300 K", "program": "The DFT code and BoltzTraP2 26.3.1", "known_error": "In our tests on two lead chalcogenides, of whose gaps spin–orbit coupling takes much, masses without it were about four times the measured ones or more."}, "notes": ["A carrier's mass is the harmonic mean over directions.", "The distance to the next band is the least at one k-point, among the states within 0.1 eV of the edge.", "The remaining notes are on the crystal's structure and ground state.", "The ground state's two gaps alone don't show whether spin–orbit coupling has inverted the bands.", "Without spin–orbit coupling, the gap in r²SCAN+rVV10 of a compound of Pb, Bi or Po can be far wider than the real one, as it is in PbTe and Bi₂Te₃.", "With spin–orbit coupling a gap in r²SCAN+rVV10 is usually too narrow, unless the bands are inverted, so it needn't be nearer the real one than the gap without."], "caution": "Some of these results are doubtful; see the notes after them.", "values": {"electron_mass_mₑ": 0.13, "electron_masses_by_direction_mₑ": {"in the ab plane": 0.11, "along c": 0.2}, "electron_density_of_states_mass_mₑ": 0.12, "effective_density_of_conduction_states_at_300_K_per_cm3": 1.1e+18, "conduction_bottom_at": "Γ", "distance_to_the_next_conduction_band_eV": 0.56, "hole_mass_mₑ": 0.24, "hole_masses_by_direction_mₑ": {"in the ab plane": 0.26, "along c": 0.21}, "hole_density_of_states_mass_mₑ": 0.22, "effective_density_of_valence_states_at_300_K_per_cm3": 2.7e+18, "valence_top_at": "Γ", "distance_to_the_next_valence_band_eV": 0.87}, "structure": {"cell": {"a": 4.206, "c": 30.29}, "sites": [["Bi", "3a", 0, 0, 0], ["Sb", "3a", 0, 0, 0.2211], ["Te", "3a", 0, 0, 0.3928], ["Te", "3a", 0, 0, 0.8311], ["S", "3a", 0, 0, 0.6092]], "relaxed_in": "r²SCAN+rVV10", "starting_structure": "a calculated one, made by putting other elements into a structure from the Materials Project or the Crystallography Open Database and relaxing it with the learned potential PET-OMat"}, "ground_state": {"method": "r²SCAN+rVV10", "program": "dft", "energy_above_hull_meV_per_atom": 5, "magnetic_order": "none"}, "notes_on_the_results": {"notes": ["Spin–orbit coupling, which is left out, takes much of HSE06's gap, so the real masses may be far from these, and even several times lighter.", "With spin–orbit coupling HSE06 leaves little or no gap, so the real crystal may be a semimetal without these band edges.", "The remaining notes are on the crystal's structure and ground state.", "The crystal's relaxation moved far from the starting structure."]}, "run_times": {"this_property": ["r²SCAN+rVV10 single point with band energies, 3 runs (5 atoms, 169 k-points): from 14 s (bands at 49 k-points) to 27 s (bands at 175 k-points) on 4 vCPUs (AMD EPYC), summing to 63 s.", "r²SCAN+rVV10 single point with band energies, 3 runs (5 atoms, 169 k-points): from 8 s (bands at 320 k-points) to 14 s (bands at 264 k-points) on 16 vCPUs (AMD EPYC), summing to 32 s.", "BoltzTraP2, band interpolation and Boltzmann transport (5 atoms, 2 bands, 570 irreducible k-points): 32 s on 4 vCPUs (AMD EPYC).", "Together these used 15 vCPU-minutes."]}}